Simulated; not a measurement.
{"title": "HF replacing OH on (*O)₃Sn(OH), on α-cristobalite SiO₂(101) with 4.9 single silanols per nm²", "sort": "exchange of an end group", "process": "chemical etching, by neutral molecules or atoms in a vacuum, with no ions, light or solvent", "equation": "(*O)₃Sn(OH) + HF(g) → (*O)₃SnF + H₂O(g)", "notation": "A star marks an atom that is bound to the rest of the solid, a dot a dangling bond, and (g) one molecule or atom in the gas.", "surface": "α-cristobalite SiO₂(101) with 4.9 single silanols per nm². Sn took the place of the reacting Si atom.", "molecules": ["HF, hydrogen fluoride"], "series": [{"series": "A molecule breaks one of a surface atom's bonds (the proton's relay: none; the surface: α-cristobalite SiO₂(101) with 4.9 single silanols per nm²; the site: 1; the bond: to OH; the atom's end groups: (OH); the atom's bonds to the solid: 3; the reacting element: Sn)", "what_changes": "the etchant", "here": "HF"}, {"series": "A molecule breaks one of a surface atom's bonds (the etchant: HF; the surface: α-cristobalite SiO₂(101) with 4.9 single silanols per nm²; the site: 1; the bond: to OH; the atom's end groups: (OH); the atom's bonds to the solid: 3; the reacting element: Sn)", "what_changes": "the proton's relay", "here": "none"}, {"series": "A molecule breaks one of a surface atom's bonds (the etchant: HF; the proton's relay: none; the surface: α-cristobalite SiO₂(101) with 4.9 single silanols per nm²; the site: 1; the bond: to OH; the atom's end groups: (OH); the atom's bonds to the solid: 3)", "what_changes": "the reacting element", "here": "Sn"}], "method": {"slab": "The slab was cut from the bulk crystal, with two sheets of tetrahedra. Its lowest layers are held at the bulk's places, and their cut bonds are capped with H. Its top was annealed with the learned potential PET-MAD-S 1.6, and r²SCAN+rVV10 then chose among several forms. For this record DFT relaxed all but the 40 held atoms of the slab's 112 (SnSi₃₁H₁₆O₆₄), in a periodic cell of 12.86 by 12.86 Å at 99° (1.63 nm²) that is 25 Å high. The cell's sides and the held atoms' places were set beforehand, with our DFT code, another plane-wave PAW code.", "dft": "Plane-wave PAW DFT in VASP 6.6.1, with a cutoff of 500 eV, the Γ point alone, Gaussian smearing of 0.01 eV and a dipole correction. Each gas is one molecule in a box, at the same cutoff. The PAW datasets are VASP's F_GW_new, H_GW, O_GW_new, Si and Sn_d, whose projectors are applied in real space on slabs. Structures were converged on r²SCAN+rVV10's own forces, to 0.03 eV/Å unless a doubt says otherwise, by our optimiser, in which a learned potential only chooses the next point. Each energy is then a single point from a fresh start, with its total moment held at a whole number. Where a closed shell on a slab had orbitals that polarise easily, or a narrow gap, a start with opposed moments was tried too, and a triplet if that won, if the gap was narrow or, in r²SCAN+rVV10, if one atom had filled and empty levels close together. A molecule with a small gap was tried at other total moments. Other methods began from r²SCAN+rVV10's moments, and on a slab kept an open shell's total. The lowest state is given, and that search can miss a lower one. The values in HSE06-D3(BJ), rev-vdW-DF2 and RPBE are such single points on r²SCAN+rVV10's structures, and not those methods' own minima or saddles. RPBE has no dispersion term, so can put a state that dispersion binds, as it does a large adsorbed molecule, far too high. Short launches in RPBE start each run, seed its spins, and print the charges of r²SCAN+rVV10's orbitals, which they then hold still. Their energies and forces, of which VASP can warn, aren't used. HSE06's exact exchange is on VASP's coarser grid (PRECFOCK = Fast), which by an estimate puts about 1% of such cases off by 0.02 to 0.05 eV, or over 10% of a small value.", "search": "Paths were searched with the potential PET-MAD (PET-MAD-S 1.6, learned from r²SCAN without spin), with D3(BJ) added. From 1 choice of reacting atoms it relaxed 157 poses with the bonds half made, tried to climb from 7 of them to saddles, and drove the bonds from 16 other starts, and found 23 paths, repeats included. 5 of the lowest paths were then tried in DFT. The record gives one that runs downhill from the gas if there is one, and otherwise the lowest, preferring those without side reactions. Each saddle has a negative curvature in DFT, and was followed down on both sides. A lower path, or another reaction altogether, may exist. Any barrier between the gas and the path's start wasn't searched for in DFT. Beside those counts, a second search from 24 new starts, with another learned potential, offered DFT two further paths. The lowest product was also sought by a second search, from new starts. Adsorbed forms were then sought again, by 113 relaxations on PET-MAD, this time also keeping those in which a proton passes to a base. DFT relaxed none of the new forms.", "clusters": "A value “on a cluster” is the slab's in HSE06-D3(BJ), plus the named method's less HSE06-D3(BJ)'s on H5FO4Sn, which is cut from each structure around the reacting atoms, with H on its 3 cut bonds. A gas is its own cluster. Those runs are PySCF's, all-electron and scalar-relativistic (X2C), with density fitting and no counterpoise correction. The functionals are in x2c-TZVPPall with added diffuse functions, and the VV10 and rVV10 terms are evaluated on densities that were converged without them. CCSD(T) is on restricted Hartree–Fock orbitals in x2c-TZVPPall, with a frozen core, and without the empty natural orbitals that MP2 and HSE06 hardly fill. MP2 adds those orbitals and the step to x2c-QZVPPall with diffuse functions, without extrapolating. Whatever the cluster leaves out, such as most of a molecule's binding by dispersion, stays the hybrid's. In six steps of deposition, ωB97M-V's values on a cluster lay a mean 0.07 eV (6%) from its values on the whole slab in our DFT code, mostly binding more, and 0.19 eV (25%) for one adsorption.", "zero_point_terms": "They are harmonic, from the vibrations of 8 atoms at and around the reacting bonds, with all the others held. DFT's are from central differences of 0.03 Å, which soften the turning of an X–H, so that a free H₂'s or HF's reads up to about 200i cm⁻¹. "}, "known_errors": ["Where 17 saddles from the same search were set against experiments, mostly for small molecules on silicon and metals, r²SCAN+rVV10's energy from the gas was off by 0.38 eV on average (70% of their mean size), and too low in 16. Against seven measured activation energies of eliminations from silanes, halodisilanes and germanes in the gas, r²SCAN+rVV10 with zero-point terms was off by 0.18 eV on average (8%), and missed our mark on the changes between like reactions (0.28 eV off, or about 100% of their mean size). On those molecules ωB97M-V (7%) and CCSD(T) (5%) met our marks. The highest step of one atom's removal didn't predict the measured activation energies of eight whole etches of Si and SiO₂, and missed our mark. Three of those, all by halogens or their atoms, had a stage for which no path to a stable product was found, and the other five were off by 0.8 eV on average (about 80%). These checks, and any counts of repeated searches, are from calculations in our DFT code, another code. The quickest 26 of 28 steps that were searched afresh in both codes had the same sort of outcome, though in one a search found only a part of the path. Their r²SCAN+rVV10 barriers and other energies differed by a mean 0.018 eV (under 2%), and by at most 0.05 eV but for two reaction energies (0.13 and 0.28 eV), whose searches probably found different products. The other 2 weren't compared.", "In a random 44 steps with a whole barrier, a harder search from another seed moved that by a mean 0.04 eV (3%), and lowered no highest saddle by over 0.05 eV, but in two it found only a barrier 0.3 or 0.5 eV (5 or 48%) higher. Of eight with a partial or stray path, it lowered one by 1.05 eV (75% of those barriers' mean). Of 11 with no barrier, it gave a saddle in one. ", "Energies are electronic ones, extrapolated to no smearing, with no zero-point, thermal or entropy terms and no spin–orbit coupling. They hold for this slab and coverage, and the slab's size wasn't varied for this case.", "A lower adsorbed form may still lie nearby. "], "doubts": ["Some of these results are doubtful; see the notes after them."], "reacting_bonds": {"mechanism_searched": "The reacting Sn atom gains F, and the O atom from which it parts gains H.", "site_and_mechanism": "directly", "bonds_to_form": ["Sn81–F113", "O105–H114"], "bonds_to_break": ["F113–H114", "Sn81–O105"]}, "outcome": "One saddle was found on the path. The step's largest rise is from the path's start to the products apart.", "values": [{"quantity": "barrier, for a later part of the step", "definition": "The energy of the saddle less that of the path's start.", "eV": {"r²SCAN+rVV10": 0.3, "CCSD(T) on a cluster": 0.22, "HSE06-D3(BJ)": 0.21, "rev-vdW-DF2": 0.24, "RPBE": 0.15, "ωB97M-V on a cluster": 0.26}, "agreement": "The slab's 3 methods with dispersion span 0.09 eV, or 30% of r²SCAN+rVV10's value.", "zero_point_term_to_add_eV": {"r²SCAN+rVV10": -0.02}}, {"quantity": "saddle's energy from the gas, for a later part of the step", "definition": "The energy of the saddle less that of the reactants apart. It's negative where the saddle lies below the gas's level.", "eV": {"r²SCAN+rVV10": -0.75, "CCSD(T) on a cluster": -0.64, "HSE06-D3(BJ)": -0.67, "rev-vdW-DF2": -0.63, "RPBE": -0.39, "ωB97M-V on a cluster": -0.7}, "agreement": "The slab's 3 methods with dispersion agree on the sign, and span 0.12 eV, or 16% of r²SCAN+rVV10's value. RPBE, without dispersion, has the same sign as r²SCAN+rVV10.", "zero_point_term_to_add_eV": {"r²SCAN+rVV10": 0.1}}, {"quantity": "reverse barrier, for a part of the step", "definition": "The energy of the saddle less that of the path's end.", "eV": {"r²SCAN+rVV10": 0.09, "CCSD(T) on a cluster": 0.13, "HSE06-D3(BJ)": 0.12, "rev-vdW-DF2": 0.12, "RPBE": 0.22, "ωB97M-V on a cluster": 0.1}, "agreement": "The slab's 3 methods with dispersion span 0.03 eV.", "zero_point_term_to_add_eV": {"r²SCAN+rVV10": 0.0}}, {"quantity": "largest rise", "definition": "Each method's own largest rise from one state to a later one, between the reactants and the products, among the states that it calculated. In r²SCAN+rVV10 it's from the path's start to the products apart.", "eV": {"r²SCAN+rVV10": 0.95, "CCSD(T) on a cluster": 0.78, "HSE06-D3(BJ)": 0.78, "rev-vdW-DF2": 0.81, "RPBE": 0.36, "ωB97M-V on a cluster": 0.85}, "agreement": "The slab's 3 methods with dispersion span 0.17 eV, or 18% of r²SCAN+rVV10's value.", "zero_point_term_to_add_eV": {"r²SCAN+rVV10": -0.13}}, {"quantity": "adsorption energy", "definition": "The energy of the adsorbed complex less that of the reactants apart. It's negative where the gas binds, before it reacts. Only places near the reacting sites were searched.", "eV": {"r²SCAN+rVV10": -0.65, "CCSD(T) on a cluster": -0.54, "HSE06-D3(BJ)": -0.6, "rev-vdW-DF2": -0.61, "RPBE": -0.37, "ωB97M-V on a cluster": -0.57}, "agreement": "The slab's 3 methods with dispersion agree on the sign, and span 0.05 eV, or 8% of r²SCAN+rVV10's value. RPBE, without dispersion, has the same sign as r²SCAN+rVV10.", "zero_point_term_to_add_eV": {"r²SCAN+rVV10": 0.09}}, {"quantity": "reaction energy", "definition": "The energy of the products apart less that of the reactants apart. It's negative where the step releases energy. The surface after was relaxed from this path's end, and may not be in its lowest form.", "eV": {"r²SCAN+rVV10": -0.1, "CCSD(T) on a cluster": -0.08, "HSE06-D3(BJ)": -0.09, "rev-vdW-DF2": -0.07, "RPBE": -0.25, "ωB97M-V on a cluster": -0.11}, "agreement": "The slab's 3 methods with dispersion agree on the sign, and span 0.03 eV. RPBE, without dispersion, has the same sign as r²SCAN+rVV10.", "zero_point_term_to_add_eV": {"r²SCAN+rVV10": 0.0}}, {"quantity": "reaction energy before anything leaves", "definition": "The energy of the path's end less that of the reactants apart.", "eV": {"r²SCAN+rVV10": -0.84, "CCSD(T) on a cluster": -0.77, "HSE06-D3(BJ)": -0.79, "rev-vdW-DF2": -0.75, "RPBE": -0.61, "ωB97M-V on a cluster": -0.8}, "agreement": "The slab's 3 methods with dispersion agree on the sign, and span 0.09 eV, or 11% of r²SCAN+rVV10's value. RPBE, without dispersion, has the same sign as r²SCAN+rVV10.", "zero_point_term_to_add_eV": {"r²SCAN+rVV10": 0.11}}, {"quantity": "desorption energy of what leaves", "definition": "The energy of the products apart less that of the path's end. It includes the surface's relaxation afterwards, and no barrier to it was searched for.", "eV": {"r²SCAN+rVV10": 0.74, "CCSD(T) on a cluster": 0.69, "HSE06-D3(BJ)": 0.7, "rev-vdW-DF2": 0.68, "RPBE": 0.36, "ωB97M-V on a cluster": 0.69}, "agreement": "The slab's 3 methods with dispersion agree on the sign, and span 0.06 eV, or 8% of r²SCAN+rVV10's value. RPBE, without dispersion, has the same sign as r²SCAN+rVV10.", "zero_point_term_to_add_eV": {"r²SCAN+rVV10": -0.11}}], "notes": ["A separate search over sites and conformers found no product of this equation alone that lies more than 0.05 eV below this path's.", "No rate is given, since the barrier or the vibrations that were calculated don't support one."], "states": {"about": "All of these are r²SCAN+rVV10's, unless a key names another method. An atom's number is its place in the cell, and a bonded neighbour is any atom within about 1.3 times the sum of the covalent radii, which at a saddle can be a mere contact. Energies count from the surface before the step, with any arriving gas far away. An imaginary wavenumber is from DFT's curvature along a direction that the optimiser's model gave, so its size is roughly a lower limit. Stiff vibrations are the harmonic ones above 1300 cm⁻¹, of the atoms around the reacting bonds alone. A slab's gap and edges are those of the whole thin slab at its k-points, surface states and underside included, so they aren't the material's own. Where a molecule has no bound empty level, its LUMO is a state of its box. The dipole is the whole cell's, and is positive where its positive end is on top. Bader's charges are from VASP's smooth valence density, in basins that critic2 found, and in tests lay up to 0.23 e from those of our DFT code (about 6% of Si's, and 10% of H's). ", "in_order": [{"state": "the surface before the step", "is": "a minimum", "lengths_Å": {"Sn81–O105": 1.95}, "stiff_vibrations_per_cm": [3616], "bonded_neighbours_Å": {"Sn81": "O85 1.93, O57 1.94, O78 1.94, O105 1.95", "O105": "H109 0.97, Sn81 1.95"}, "bader_charges_e": {"Sn81": 2.5, "O105": -1.24}, "gap_eV": {"r²SCAN+rVV10": 5.03, "HSE06-D3(BJ)": 6.24}, "band_edges_from_the_vacuum_eV": {"r²SCAN+rVV10": {"highest_filled": -8.28, "lowest_empty": -3.25}, "HSE06-D3(BJ)": {"highest_filled": -9.16, "lowest_empty": -2.92}}, "dipole_e_Å": -0.07}, {"state": "the arriving gas", "is": "a molecule of HF", "lengths_Å": {"F113–H114": 0.92}, "stiff_vibrations_per_cm": [4055], "bonded_neighbours_Å": {"F113": "H114 0.92", "H114": "F113 0.92"}, "bader_charges_e": {"F113": -0.77, "H114": 0.77}, "homo_lumo_gap_eV": {"r²SCAN+rVV10": 9.72, "HSE06-D3(BJ)": 10.73}}, {"state": "the adsorbed complex", "is": "a minimum off the path, the lowest that was found with the gas whole, which may lie at another site", "energy_eV": -0.65, "lengths_Å": {"F113–H114": 0.97, "H114–O105": 1.53, "F113–H102": 1.66}, "stiff_vibrations_per_cm": [3008, 3487], "bonded_neighbours_Å": {"H102": "O98 0.98", "O105": "H109 0.98, Sn81 1.97", "F113": "H114 0.97", "H114": "F113 0.97"}, "bader_charges_e": {"H102": 0.69, "O105": -1.27, "F113": -0.8, "H114": 0.76, "sum over the atoms from the gas": -0.04}, "gap_eV": {"r²SCAN+rVV10": 4.94, "HSE06-D3(BJ)": 6.18}, "dipole_e_Å": -0.24}, {"state": "the path's start", "is": "a minimum", "energy_eV": -1.05, "lengths_Å": {"Sn81–F113": 1.94, "O105–H114": 0.97, "F113–H114": 2.07, "Sn81–O105": 2.23}, "stiff_vibrations_per_cm": [1617, 2914, 3715], "bonded_neighbours_Å": {"Sn81": "O85 1.93, O78 1.94, O57 1.97, O105 2.23, F113 1.94", "O105": "H114 0.97, H109 1.01, Sn81 2.23", "F113": "Sn81 1.94", "H114": "O105 0.97"}, "bader_charges_e": {"Sn81": 2.62, "O105": -1.34, "F113": -0.72, "H114": 0.69, "sum over the atoms from the gas": -0.03}, "gap_eV": {"r²SCAN+rVV10": 5.17, "HSE06-D3(BJ)": 6.36}, "dipole_e_Å": 0.15}, {"state": "the saddle", "is": "a saddle", "energy_eV": -0.75, "lengths_Å": {"Sn81–F113": 1.92, "O105–H114": 0.97, "F113–H114": 1.87, "Sn81–O105": 3.26}, "angles_deg": {"H114–F113–Sn81": 107, "O105–Sn81–F113": 53, "F113–H114–O105": 131, "Sn81–O105–H114": 69}, "stiff_vibrations_per_cm": [1658, 3571, 3741], "bonded_neighbours_Å": {"Sn81": "O85 1.92, O78 1.93, O57 1.93, F113 1.92", "O105": "H114 0.97, H109 0.97", "F113": "Sn81 1.92", "H114": "O105 0.97"}, "bader_charges_e": {"Sn81": 2.56, "O105": -1.33, "F113": -0.7, "H114": 0.67}, "gap_eV": {"r²SCAN+rVV10": 4.56, "HSE06-D3(BJ)": 5.85}, "dipole_e_Å": -0.11}, {"state": "the path's end", "is": "a minimum", "energy_eV": -0.84, "lengths_Å": {"Sn81–F113": 1.91, "O105–H114": 0.97, "F113–H114": 1.91, "Sn81–O105": 4.05}, "stiff_vibrations_per_cm": [1667, 3659, 3738], "bonded_neighbours_Å": {"Sn81": "O85 1.91, O78 1.92, O57 1.93, F113 1.91", "O105": "H114 0.97, H109 0.97", "F113": "Sn81 1.91", "H114": "O105 0.97"}, "bader_charges_e": {"Sn81": 2.56, "O105": -1.32, "F113": -0.71, "H114": 0.68}, "gap_eV": {"r²SCAN+rVV10": 4.53, "HSE06-D3(BJ)": 5.86}, "dipole_e_Å": -0.24}, {"state": "the surface after the step", "is": "a minimum", "lengths_Å": {"Sn81–F113": 1.9}, "bonded_neighbours_Å": {"Sn81": "F113 1.90, O85 1.92, O57 1.93, O78 1.93", "F113": "Sn81 1.90"}, "bader_charges_e": {"Sn81": 2.56, "F113": -0.69}, "gap_eV": {"r²SCAN+rVV10": 4.97, "HSE06-D3(BJ)": 6.22}, "band_edges_from_the_vacuum_eV": {"r²SCAN+rVV10": {"highest_filled": -8.27, "lowest_empty": -3.3}, "HSE06-D3(BJ)": {"highest_filled": -9.18, "lowest_empty": -2.96}}, "dipole_e_Å": -0.08}, {"state": "the leaving gas", "is": "a molecule of H₂O", "lengths_Å": {"O105–H114": 0.96}, "stiff_vibrations_per_cm": [1631, 3777, 3880], "bonded_neighbours_Å": {"O105": "H109 0.96, H114 0.96", "H114": "O105 0.96"}, "bader_charges_e": {"O105": -1.23, "H114": 0.61}, "homo_lumo_gap_eV": {"r²SCAN+rVV10": 7.2, "HSE06-D3(BJ)": 7.95}}]}, "structures": {"about": "Positions in Å of the reacting groups and the atoms that hold them, with the vacuum along +z. The minima and saddles are r²SCAN+rVV10's. The slab is periodic in its plane, so two bonded atoms may be printed a cell apart.", "the path's start": "O57 5.12 11.02 11.66; O78 3.36 13.22 12.55; Sn81 4.95 12.29 13.16; O85 6.50 13.41 12.94; O105 4.28 10.47 14.27; H109 4.63 9.54 14.08; F113 4.82 12.75 15.04; H114 4.49 10.71 15.19", "the saddle": "O57 5.10 10.91 11.69; O78 3.40 13.20 12.54; Sn81 5.06 12.34 12.99; O85 6.49 13.62 12.93; O105 3.44 10.14 14.75; H109 3.89 9.32 14.47; F113 5.23 12.02 14.87; H114 4.09 10.61 15.30", "the path's end": "O57 5.08 10.91 11.61; O78 3.40 13.27 12.51; Sn81 5.05 12.35 12.89; O85 6.50 13.59 12.96; O105 3.04 9.81 15.32; H109 3.49 9.12 14.82; F113 4.98 11.68 14.68; H114 3.74 10.46 15.47"}, "notes_on_the_results": {"doubts": ["At the path's start F113–H114 parted already. No saddle was located for that, and one may lie higher."]}, "run_times": ["search for the step's paths with the learned potential PET-MAD and D3(BJ) (114 atoms): 1,949 s on 16 vCPUs (AMD EPYC).", "starts for a second search with the learned potential PET-MAD and D3(BJ) (114 atoms): 479 s on 8 vCPUs (AMD EPYC).", "searches for saddles and their ends with a learned potential, and not DFT (114 atoms): 54 s on one shared H100.", "single points on a second search's paths with the learned potential PET-MAD and D3(BJ) (114 atoms): 139 s on 4 vCPUs (AMD EPYC).", "search for the lowest product with the learned potential PET-MAD and D3(BJ) (114 atoms): 204 s on 16 vCPUs (Intel Xeon).", "first guesses at the step's saddles with the learned potential PET-MAD and D3(BJ) (114 atoms): 276 s on 16 vCPUs (AMD EPYC).", "relaxations with a learned potential, and not DFT (111 atoms): 26 s on one shared H100.", "checks of the proposed structures with the learned potential PET-MAD and D3(BJ) (114 atoms): 40 s on 8 vCPUs (Intel Xeon).", "search for adsorbed complexes with the learned potential PET-MAD and D3(BJ) (114 atoms): 900 s on 16 vCPUs (AMD EPYC).", "single points of a molecule or a capped cluster in HSE06-D3(BJ), ωB97M-V, r²SCAN+rVV10, in a triple-zeta basis, in PySCF, 8 runs (2 to 11 atoms): 10 to 83 s each on 8 vCPUs (AMD EPYC, Intel Xeon).", "CCSD(T) of a molecule or a capped cluster in a triple-zeta basis, with MP2 in a quadruple-zeta one, in PySCF, 8 runs (2 to 11 atoms): 6 to 266 s each on 8 vCPUs (AMD EPYC, Intel Xeon)."]}